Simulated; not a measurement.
{"formula": "BaRu(BO3)2", "space_group": "R-3", "property": "lattice thermal conductivity", "of": {"temperature_K": 300}, "method": {"name": "harmonic phonons by finite displacements in r²SCAN", "program": "Our DFT code for the forces and phonopy 4.13 for the interpolation, with our own scripts for the force constants and sums", "known_error": "In our tests of r²SCAN, 11 of 136 crystals with a measured structure had an imaginary mode, and in 7 crystals whose lowest mode was at 20i to 73i cm⁻¹, VASP's lay within 9 cm⁻¹ of it."}, "notes": ["Wavevectors q are in the reciprocal axes of the conventional cell.", "The remaining notes are on the crystal's structure and ground state.", "r²SCAN can choose the wrong magnetic order, or give one to a crystal that really has none."], "caution": "Some of these results are doubtful; see the notes after them.", "structure": {"cell": {"a": 5.014, "c": 17.075}, "sites": [["Ba", "3a", 0, 0, 0], ["Ru", "3b", 0, 0, 0.5], ["B", "6c", 0, 0, 0.2288], ["O", "18f", 0.0296, 0.4406, 0.9009]], "relaxed_in": "r²SCAN", "starting_structure": "a calculated one from the Alexandria database"}, "values": {"conductivity_W_per_m_K": null}, "ground_state": {"method": "r²SCAN", "program": "our DFT code", "energy_above_hull_meV_per_atom": 71, "magnetic_order": "antiferromagnetic", "kind_of_order_is_decided_in_this_method": false}, "notes_on_the_results": {"notes": ["No conductivity was calculated, since the Boltzmann equation needs every phonon to be real.", "There are imaginary modes at 2 of the 4 wavevectors that were calculated. The lowest calculated mode is 229i cm⁻¹ at q = (0, 1/2, 1). It has 95% of its kinetic energy on O. O moves furthest. So the crystal would distort at 0 K, unless zero-point motion prevents it. Heat can make such a structure stable, which harmonic phonons can't show.", "The remaining notes are on the crystal's structure and ground state.", "The magnetic order is undecided, since the lowest states are too close to rank with confidence.", "The gap depends on the order: in r²SCAN and on the same k-points, another state, with a net moment of 2.0 μB per formula unit, has a gap that is 0.07 eV narrower.", "Without a U, the gap in r²SCAN of a compound with moments on an open d shell can be several times too narrow.", "The ground state leaves out spin–orbit coupling, which is strong on Ru, and can change or remove the moments, and with them the order and any gap."]}, "run_times": {"this_property": ["Our DFT code, r²SCAN single point, 52 runs (spin-polarised): from 22 s (20 atoms, 256 k-points) to 3.6 min (40 atoms, 128 k-points) on 16 vCPUs, summing to 76 min.", "Our DFT code, PBEsol+U single point, 4 runs (20 atoms, spin-polarised): from 7 s (25 k-points, light settings) to 14 s (49 k-points) on 4 vCPUs (Intel Xeon), summing to 41 s.", "Our DFT code, PBEsol+U single point (20 atoms, 200 k-points, spin-polarised): 5 s on 16 vCPUs (AMD EPYC).", "Our DFT code, PBEsol+U search for the lowest filling of the orbitals, 2 runs (20 atoms, 16 k-points, spin-polarised, light settings): 7 to 55 s each on 4 vCPUs (Intel Xeon).", "Our DFT code, PBEsol+U relaxation (20 atoms, 49 k-points, spin-polarised, 6 steps): 8 s on 16 vCPUs (AMD EPYC).", "Our DFT code, PBEsol+U single point with band energies, 2 runs (20 atoms, 200 k-points, spin-polarised): 12 s (bands at 69 k-points) and 16 s (bands at 33 k-points) on 16 vCPUs.", "Our DFT code, PBEsol+U DFPT permittivity and Born charges with their ground state (20 atoms, 98 k-points, further k-points of its own for the field's response, spin-polarised): 44 s on 16 vCPUs (AMD EPYC).", "phonopy, phonon spectrum and thermal properties from given force constants (10 atoms): 4 s on 4 vCPUs (Intel Xeon).", "phonopy, phonon density of states from given force constants (10 atoms): 2 s on 4 vCPUs (Intel Xeon).", "Together these used 21 vCPU-hours."]}}